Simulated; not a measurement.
{"formula": "NaZnZr2F11", "space_group": "C2/m", "property": "vacancy", "of": {"defect": "Zr vacancy", "charge": 0}, "method": {"name": "r²SCAN supercell, relaxed in a fixed cell", "program": "dft", "known_error": "In 25 pure metals the vacancy's energy was 0.3 eV from the measured one on average and up to 1.1 eV off, and five vacancies other than O's in compounds with a gap were 0.2 to 1.1 eV too low; no alloy or metallic compound was checked, and of magnetic compounds only two oxides, whose O vacancies were 0.3 and 0.9 eV too high."}, "notes": ["It is in a supercell of 75 atoms that repeats every 10.3 Å.", "In the compound the chemical potential of Zr is at most its element's, and wherever it is lower, the vacancy costs less by as much.", "Only the neutral defect was calculated, though in a crystal with a gap a charged one may cost less.", "The remaining notes are on the crystal's structure and ground state.", "The gap of a halide in r²SCAN is typically 25 to 35% too narrow, by our tests."], "caution": "Some of these results are doubtful; see the notes after them.", "structure": {"cell": {"a": 9.111, "b": 6.712, "c": 7.77, "beta": 116.36}, "sites": [["Na", "2a", 0, 0, 0], ["Zn", "2c", 0, 0, 0.5], ["Zr", "4i", 0.4935, 0, 0.764], ["F", "2d", 0, 0.5, 0.5], ["F", "4g", 0, 0.3277, 0], ["F", "4i", 0.2456, 0, 0.6506], ["F", "4i", 0.2673, 0, 0.1068], ["F", "8j", 0.0171, 0.2043, 0.3133]], "relaxed_in": "r²SCAN", "starting_structure": "a measured one from the Crystallography Open Database"}, "values": {"formation_energy_with_its_atom_put_in_its_element_eV": 22.07, "element_as": "ω-Zr (space group P6/mmm, lower in r²SCAN than its usual form)", "change_of_net_moment_muB": 0.0}, "ground_state": {"method": "r²SCAN", "program": "dft", "energy_above_hull_meV_per_atom": 4, "magnetic_order": "none"}, "notes_on_the_results": {"notes": ["Those differ slightly, which adds to the error of any difference between the runs, and can by itself fail a check.", "With no atom moved, it would take 26.53 eV in a run without spin, and perhaps far less with spin.", "Relaxing moves the nearest atoms: 7 F by between 0.20 Å inwards and 0.46 Å outwards. That counts only the distance from the site, and the whole move is up to 2.50 Å. The distances that shorten by 0.4 Å or more, to under 3.6 Å, are 1 F–Zr from 4.03 to 1.99 Å, 1 F–Na from 4.24 to 2.24 Å, 1 F–Na from 2.74 to 2.30 Å, 2 Na–Zn from 3.88 to 3.42 Å, 1 F–F from 2.86 to 1.40 Å, 1 F–F from 2.51 to 1.43 Å and 22 more, which may include new bonds.", "The crystal's gap in r²SCAN is 6.41 eV, and the vacancy leaves 2.0 electrons in it, about 0.6 eV above the valence band, and 4.0 empty states in it, about 3.2 eV above the valence band. Further filled levels lie up to about 0.2 eV above the valence band.", "Many real oxides, nitrides and halides trap a hole on one or two anions beside a cation's vacancy, and a functional without exact exchange tends to spread it. So such a vacancy's empty levels may lie much deeper in the gap, and nothing here shows that it is a shallow acceptor.", "The vacancy is set against the supercell relaxed without it, which lies 0.06 eV under the undistorted crystal. A learned potential (PET-OMat) gave DFT its first guess. It finds the crystal itself ready to distort, as DFT does, so it didn't look for other minima, and one may be lower. Ten further starting structures for DFT had a new bond or two between the vacancy's anions, or one anion moved into the empty site. One of the first kind gave the lowest form. Its lead over the other forms may include the crystal's own gain. Also relaxed: the same site from a starting structure with bonded anions, 0.08 eV higher (its largest move is F's 2.97 Å and its shortest new contact is F–F at 1.43 Å); the same site from a starting structure with bonded anions, 0.09 eV higher (its largest move is F's 2.72 Å and its shortest new contact is F–F at 1.40 Å); the same site from a starting structure with an anion in the empty site, 0.21 eV higher (its largest move is F's 2.45 Å and its shortest new contact is F–F at 1.42 Å); the same site from a starting structure with an anion in the empty site, 0.32 eV higher; the same site from its first guess, 0.43 eV higher; the same site from the undistorted crystal, 0.45 eV higher; the same site from a starting structure with bonded anions, 0.67 eV higher; the same site from a starting structure with bonded anions, 0.77 eV higher; the same site from a starting structure with bonded anions, 0.90 eV higher; the same site from a starting structure with an anion in the empty site, 0.91 eV higher."]}, "run_times": {"this_property": ["The learned potential PET-OMat, relaxations of a supercell with a vacancy (74 atoms, 1 defect position): 2.0 min on 16 vCPUs (AMD EPYC).", "r²SCAN relaxation in a fixed cell, 19 runs (8 k-points): from 36 s (75 atoms, 7 steps) to 4.6 min (74 atoms, spin-polarised, 13 steps) on 16 vCPUs (Intel Xeon), summing to 60 min.", "r²SCAN single point, 33 runs: from 24 s (74 atoms, 18 k-points) to 2.6 min (74 atoms, 8 k-points, spin-polarised) on 16 vCPUs, summing to 37 min.", "r²SCAN single point, 2 runs (15 atoms): 12 s (40 k-points) and 19 s (90 k-points) on 4 vCPUs (Intel Xeon).", "r²SCAN single point, 8 runs (74 atoms, 8 k-points, spin-polarised): 95 s to 5.1 min each on 16 vCPUs, summing to 29 min.", "Together these used 34 vCPU-hours.", "Its runs, timed or not, include those on the perfect crystal, but not any shared ones behind its element's energy."]}}